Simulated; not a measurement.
{"formula": "SrMg2S3", "space_group": "P-3m1", "property": "point defect", "of": {"defect": "S vacancy", "site": ["S", "1b", 0, 0, 0.5]}, "method": {"name": "r²SCAN supercell at one k-point, searched from several starting structures in PBEsol, corrected for its size, and set against HSE06's band edges", "program": "VASP 6.6.1, with our DFT code for the band edges and the permittivity, and pydefect 0.10.1 for the correction", "known_error": "Seven anion vacancies' levels were 0.6 eV from measured ones on average; formation energies were 0.5 eV off for Schottky and Frenkel pairs, nearly all in halides, and a like calculation of neutral oxygen vacancies was 0.8 eV off."}, "notes": ["The remaining notes are on the crystal's structure and ground state.", "The gap in r²SCAN is typically 20 to 30% too narrow, by our tests."], "caution": "Some of these results are doubtful; see the notes after them.", "values": {"host_band_gap_eV": 3.54, "stable_charges": [2, 1, 0], "further_charges_may_be_stable": true, "transition_levels": [{"charges": "+2/+1", "above_valence_band_eV": 2.36, "below_conduction_band_eV": 1.18}, {"charges": "+1/0", "above_valence_band_eV": 2.78, "below_conduction_band_eV": 0.75}], "formation_energy_with_fermi_level_at_valence_band_top_eV": {"+2": -3.75, "+1": -1.39, "0": 1.39}, "formation_energy_with_fermi_level_in_mid_gap_eV": -0.21, "growth_for_these_energies": {"favours_the_defect": "most", "chemical_potentials_from_elements_at_0_K_eV": {"S": -3.35}, "in_equilibrium_with": ["the phases into which the crystal would decompose, in its place", "elemental Mg", "solid MgS from the Materials Project"]}, "opposite_growth": {"chemical_potentials_from_elements_at_0_K_eV": {"S": 0.0}, "in_equilibrium_with": ["the phases into which the crystal would decompose, in its place", "elemental S"], "adds_to_formation_energy_eV": 3.35}, "unpaired_electrons": {"+2": 0, "+1": 1, "0": 0}, "capture_of_a_carrier": {"charge_before": 1, "captures": "hole", "zero_phonon_line_eV": 2.36, "relaxation_energy_eV": 0.75, "mean_phonon_energy_meV": 36, "huang_rhys_factor": 21.0, "classical_barrier_to_nonradiative_capture_eV": 0.86, "emission_peak_if_radiative_eV": 1.61, "emission_width_at_300_K_eV": 0.5}}, "structure": {"cell": {"a": 3.875, "c": 9.542}, "sites": [["Sr", "1a", 0, 0, 0], ["Mg", "2d", "1/3", "2/3", 0.3461], ["S", "1b", 0, 0, 0.5], ["S", "2d", "1/3", "2/3", 0.8029]], "relaxed_in": "r²SCAN", "starting_structure": "a calculated one from the Open Quantum Materials Database"}, "ground_state": {"method": "r²SCAN", "program": "our DFT code", "energy_above_hull_meV_per_atom": 76, "magnetic_order": "none"}, "notes_on_the_results": {"notes": ["Charges from +2 to 0 were calculated, in a supercell of 54 atoms whose images lie 11.6 Å apart. There, at one mean-value k-point, away from Γ, VASP relaxed eight defect structures with PBEsol, and then, with r²SCAN, the best at each charge that the defect held. A relaxation stops, often at its first step in the second functional, once it is predicted to gain under 4 meV more in the first or 8 meV in the second, and that gain is counted. One that runs out of steps may have up to 50 meV left. The size correction (after Kumagai and Oba) uses a static permittivity of 13.7 to 15.2 by axis. Of two sites it is on the one that is lowest at a charge of +2, by 0.68 eV in PBEsol. Its other charges were started only there, and on another site its levels may differ.", "Aligned by the mean electrostatic potential, HSE06's valence-band top lies 0.43 eV below r²SCAN's, and its conduction-band bottom 0.12 eV above r²SCAN's, whose gap is 2.99 eV with the supercell's settings. Unless it is said below, a deep level stays put while those edges move, so its depth changes by that edge's shift.", "At a charge of +2, its 6 nearest Mg (at first 2.68 Å away) move about 0.3 Å outwards. At a charge of +1, with one unpaired electron, its 6 nearest Mg (at first 2.68 Å away) move about 0.15 Å outwards. At a charge of 0, its 6 nearest Mg (at first 2.68 Å away) move by under 0.05 Å on average.", "These energies put the crystal 76 meV per atom above its competing phases of other formulas, so it is taken as level with them, which narrows the chemical potentials' range or fixes them.", "At a charge of +1 the defect can capture a hole from the valence-band top, which frees 2.36 eV. The atoms then move, by 2.4 amu^½ Å in mass-weighted distance, and give 0.75 eV to phonons, so the emission peaks at 1.61 eV. Of that relaxation, 0.27 eV is the correction for the cell's size, mostly for the ions' polarisation beyond it. The motion and its forces are only those within the cell. By the forces that set off that motion, the phonons' mean energy is 36 meV, and so the Huang–Rhys factor is 21. That makes the band 0.38 eV wide at half its height in the cold, and 0.50 eV at 300 K. The two states' parabolas cross 0.86 eV up, which is the classical barrier to capture without light. Any error in HSE06's gap passes into these energies. Stiff modes rule the phonons' mean energy, so the Huang–Rhys factor is a lower bound. In our tests in GaN, this method's emission peaks were 0.15 to 0.9 eV too low.", "No run was made at a negative charge, since the search stops where PBEsol shows no level of the defect's own for more electrons, so such a state isn't ruled out.", "With the Fermi level less than 1.88 eV above the valence-band top its energy is below zero, so it would form until it had pushed the Fermi level back. No growth is in equilibrium with so unstable a crystal. Its own atoms' chemical potentials are on average 0.08 eV higher than those that are used, and one element's may be many times that, which would shift the formation energies, but not the levels.", "HSE06 often makes so wide a gap too narrow, by a few tenths of an eV or, in the widest, by over 2 eV, so levels may lie further from one edge or both than is given, and one just inside the true gap may be missed. The edges' error also passes into the formation energies of charged states, and of those with a shallow or localised carrier."]}, "run_times": {"this_property": ["Our DFT code, r²SCAN single point (6 atoms, 72 k-points): 7 s on 4 vCPUs (Intel Xeon).", "Our DFT code, HSE06 single point with band energies (6 atoms, 50 k-points, bands at 2 k-points): 9 s on 16 vCPUs (AMD EPYC).", "Our DFT code, r²SCAN single point with band energies (6 atoms, 144 k-points, bands at 4 k-points): 8 s on 4 vCPUs (Intel Xeon).", "Our DFT code, r²SCAN DFPT Γ-point phonons, permittivity and Born charges with their ground state (6 atoms, 72 k-points, further k-points of its own for the field's response): 21 s on 4 vCPUs (Intel Xeon).", "pydefect, finite-size charge corrections, 9 runs: 2 to 3 s each on 4 vCPUs (AMD EPYC), summing to 22 s.", "Its runs, timed or not, include those on the perfect crystal, and any on an element, but not those behind its hull of competing phases."]}}